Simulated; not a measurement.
{"fragment": "SiHCl3", "formula": "SiHCl3", "covered_by": "F*, 18 in the cell, or 14.5 a nm²", "face": "tetragonal MoSi₂(112)", "about": "Part of a network of reactions for the thermal atomic layer deposition of MoSi2 on itself. The slab was cut from the crystal at rev-vdW-DF2's lattice (a = 3.215, c = 7.867 Å), and is 8.3 Å thick, with its lowest 57% of atoms held and Si outermost. In rev-vdW-DF2 it had the lowest surface energy of 19 endings of 9 low-index faces that aren't polar, each in its smallest cell, at chemical potentials midway between those of the film's equilibria with its two neighbouring solids. In rev-vdW-DF2's tests of this slab with Cl, CO and an adatom, a finer k-mesh than the energies' moved an energy of adsorption by up to 0.02 eV (1.8%), a wider cell (where the site was the same) by 0.03 eV (2.3%), and more held layers by 0.09 eV (7.4%), where the percentages are of those energies' mean size. Its outer atoms shift off their symmetric places, in patterns that lie within 0.02 eV a cell of one another. The film is taken to be this form of the crystal, though it may grow in another, or be amorphous.", "method": "Plane-wave PAW DFT in our DFT code. rev-vdW-DF2 made the structures and vibrations, from starts that learned potentials proposed, and r²SCAN+rVV10, optB88-vdW and RPBE are single points on those structures. optB88-vdW is close kin to rev-vdW-DF2, so their agreement shows little. RPBE has no dispersion, so it binds large fragments too weakly, to the slab and to each other. A star marks what is adsorbed. Energies are electronic, with no zero-point energy unless they say so. PET-MAD ran with D3 dispersion. The slab is Mo24Si60, with its lowest 48 atoms held, in a cell of 1.24 nm² by 27.5 Å, with a dipole correction. Its k-mesh is 2×2 shifted for structures and 3×3 for energies, which are extrapolated from a Gaussian smearing of 0.2 eV. Each energy had a search for lower electronic states. rev-vdW-DF2's also tested for a magnet, and the other methods have spin only where it found one. In a bond or a structure the slab's atoms are marked (s) and the layer's (l), and z is from the slab's highest atom under the layer alone. Atoms count as bonded within 1.22 times the sum of their covalent radii plus 0.1 Å, and hollows of different stacking aren't told apart. Wavenumbers are with the slab held still, so by the reduced mass the stretch of a bond to one of its atoms is too low, by up to about half where that atom is much the lighter. The layer is held still too, so the stretch of a heavy atom's bond to one of its light atoms can be several times too low. The layer's copies are spectators, and whatever the equation names is added to them. Every structure has that same count, which stay whole on the slab but are arranged anew, and its energy is taken against the layer alone, as its own search arranged it, which needn't be the lowest way. What is added can squeeze the spectators into the rest of a small cell, which can cost more than on a wide face at this coverage. Only a metal atom that is added, bare or in a complex, may bond to spectators, and not if one of its ligands is their like. Any other bond to one counts as another species, and so as another step. Whether such a layer would form, or last at a process's temperature, isn't tested here.", "the_layer_alone_in_rev-vdW-DF2": {"copies_by_their_bonds": {"F to 1 Si": 13, "F to 1 Mo and 1 Si": 3, "F to 2 Si": 2}, "it_rebuilds_the_face": "It moves atoms of the slab by up to about 1.5 Å."}, "known_errors": ["Against 9 binding energies of H, O and small molecules on Ru, Rh and Ir, derived from measurements, the mean absolute error was 0.33 eV (29% of the mean size) in rev-vdW-DF2, 0.49 (43%) in r²SCAN+rVV10, 0.33 (29%) in optB88-vdW and 0.29 (25%) in RPBE. In rev-vdW-DF2, all of them were too strong. RPBE's error is mostly that of NH₃ and two alkanes, which it binds too weakly or not at all. In rev-vdW-DF2, 7 differences between them of over 0.2 eV (0.61 on average) were 25% off, and 100% had the right sign. So rev-vdW-DF2 missed our pass mark (0.2 eV and 25%, with differences under 50% off and 85% right in sign). Trends between faces are barely tested. No measured case had a halogen, a precursor or a large ligand, or was on Mo or a compound.", "That check is of clean faces. Among spectators only two values were checked, water's binding among O on Ru and CO's barrier to burning among O on Rh (with 0.44 of a layer, against the measured 0.5), and the mean absolute error was 0.18 eV (20% of the mean size) in rev-vdW-DF2, 0.33 (37%) in r²SCAN+rVV10, 0.18 (21%) in optB88-vdW and 0.27 (30%) in RPBE. These are too few for a pass.", "A lower arrangement may exist. A fragment that is no step's reactant has seldom had such a start.", "Of 161 random states and tops on covered faces, a search twice as long from another seed found one lower by over 0.1 eV for 29 (18%), by 1.12 eV at most, and only a higher one for 25. It found one for 1 of the 2 that had none.", "In 14 random cases with no spin in the narrower cells, VASP's r²SCAN+rVV10 gave the saddles' heights over their two ends within 0.008 eV of this program's on average (1.0% of their mean size), and 0.04 eV at worst."], "search": "The learned potential PET-MAD relaxed 112 starts, and then 64 changes to the lowest. The starts brought the free molecule down onto the layer or into a hole in it, or took its poses from the clean face, so a lower form may lie behind a barrier. Some were set aside, as one of the slab's atoms left its site (27 starts). Another learned potential relaxed the lowest again. DFT relaxed 5 of the proposed structures.", "reaction": "SiHCl3(g) → SiHCl3*", "its_energy_eV": {"covered": {"rev-vdW-DF2": -0.4, "r²SCAN+rVV10": -0.47, "optB88-vdW": -0.56, "RPBE": 0.34, "range": "0.90 eV, 203% of their mean size (0.16 eV without RPBE)", "signs": "differ, but only by RPBE's"}, "clean": {"rev-vdW-DF2": -0.4, "r²SCAN+rVV10": -0.41, "optB88-vdW": -0.5, "RPBE": 0.22}}, "rise_from_the_clean_face_eV": {"rev-vdW-DF2": 0.0, "r²SCAN+rVV10": -0.06, "optB88-vdW": -0.06, "RPBE": 0.12, "range": "0.18 eV, of values near zero (0.06 eV without RPBE)", "signs": "differ, but only by RPBE's"}, "in_rev-vdW-DF2": {"bonded": "it lies clear of the slab", "bonded_on_the_clean_face": "no bond to the slab", "bonds_to_the_slab_Å": "none, and the nearest contact is 3.54 Å", "own_bonds_Å": {"Cl1–Si2": 2.07, "Si2–H3": 1.48, "Si2–Cl4": 2.04, "Si2–Cl5": 2.04}, "bader_charge_e": 0.05, "bader_charges_e": {"Cl1": -0.72, "Si2": 2.81, "H3": -0.61, "Cl4": -0.71, "Cl5": -0.71}, "work_function_eV": {"the_layer_alone": 6.87, "with_it": 6.41}, "wavenumbers_cm-1": "18 28 37 42 47 54 166 166 236 466 552 582 763 775 2238", "to_the_nearest_spectators_Å": ["Cl1–F(l) 3.14", "Cl1–F(l) 3.18", "Cl1–F(l) 3.21"], "structure_Å": "Cl1 0.00 0.00 2.04; Si2 1.14 -0.30 3.73; H3 0.22 -0.36 4.88; Cl4 2.15 -2.06 3.54; Cl5 2.43 1.26 3.95; F(l) -1.38 -2.00 0.05; F(l) -2.27 0.51 -0.13; F(l) 0.24 3.03 1.01"}, "notes_on_the_results": {"doubts": ["SiHCl3*, with the layer, moves an atom of the slab by about 1.34 Å, so it doesn't simply lie on the face as that was cut."]}, "run_times": ["a search for a fragment's layers with the learned potential PET-MAD (113 atoms): 2,383 s on 16 vCPUs (AMD EPYC).", "anneals by molecular dynamics, and relaxations with a learned potential, and not DFT (102 atoms): 85 s on one shared H100.", "relaxations with a learned potential, and not DFT, 2 runs (102 to 107 atoms): 1 to 3 s each on one shared H100.", "rev-vdW-DF2 relaxation of a slab in our DFT code, 10 runs (102 to 107 atoms): 66 to 547 s each on 16 vCPUs (AMD EPYC, Intel Xeon).", "rev-vdW-DF2 single point on a slab in our DFT code, with a search for lower electronic states, 4 runs (102 to 107 atoms): 32 to 575 s each on 16 vCPUs (AMD EPYC, Intel Xeon).", "a search for a fragment's poses with the learned potential PET-MAD (89 atoms): 430 s on 16 vCPUs (AMD EPYC).", "a search for a fragment's poses among spectators with the learned potential PET-MAD (107 atoms): 1,286 s on 16 vCPUs (AMD EPYC).", "r²SCAN+rVV10 single point on a slab in our DFT code, with a search for lower electronic states, 2 runs (102 to 107 atoms): 137 to 151 s each on 16 vCPUs (AMD EPYC).", "optB88-vdW single point on a slab in our DFT code, with a search for lower electronic states, 2 runs (102 to 107 atoms): 64 to 102 s each on 16 vCPUs (Intel Xeon).", "RPBE single point on a slab in our DFT code, with a search for lower electronic states, 2 runs (102 to 107 atoms): 30 to 32 s each on 16 vCPUs (AMD EPYC).", "rev-vdW-DF2 force constants of an adsorbate by finite differences in our DFT code (107 atoms): 531 s on 16 vCPUs (AMD EPYC)."]}